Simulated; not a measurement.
{"series": "Ru adatoms at steps of Co", "what_changes": "the step", "about": "These values are gathered from the members' own records, and the series may have further members that aren't given here. A pair of members is compared in the methods that have both. The methods disagree on it if two put it in opposite orders, each by more than any stated margin, and it's otherwise too close to tell if one is within that margin. Signs are counted likewise. A percentage is null where the mean size is within the margin. Agreement between methods doesn't show that they're right.", "quantities": [{"quantity": "barrier for hopping along the step's foot, in eV", "methods_and_checks": ["Plane-wave PAW in the DFT code. Sites and paths were searched on a learned potential that was corrected to each member's first method, and were converged in every semilocal one, while any hybrid's values are single points. The steps lie only four to six rows apart, and wider terraces weren't tried. That, the slab's thinness and its k-mesh can each move a small value by a large part of itself. A barrier for hopping is the highest saddle on the lowest route that was found from the adatom's lowest site to a copy of it, less that site's energy. Against 5 measured barriers along steps, r²SCAN+rVV10's median error is 35% (0.27 eV), and against 10 measured Ehrlich–Schwoebel barriers it is 0.15 eV (120% of their mean size), with 0.68 eV the worst. PBEsol's are 39% and 136%, and RPBE's 30% and 98%. Always guessing the median measured value would err by 18% and 0.05 eV (44%), so both miss our marks. It was noticed afterwards that one measured descent probably counts from a trap at the step's brink. Counted so, r²SCAN+rVV10's median error falls to 0.10 eV (85%), which still misses. Real steps have kinks, at which descent can be easier."], "members": [{"member": "a B step (with a triangular microfacet) of Co(0001)", "RPBE": 0.332, "r²SCAN+rVV10": 0.352}, {"member": "a B step (with a triangular microfacet) of fcc Co(111)", "RPBE": 0.273, "r²SCAN+rVV10": 0.411}, {"member": "a close-packed step of fcc Co(100)", "note": "Its own record lists a doubt, and the adatom is only metastable on the surface.", "RPBE": 0.313, "r²SCAN+rVV10": 0.311}, {"member": "an A step (with a square microfacet) of Co(0001)", "RPBE": 0.347, "r²SCAN+rVV10": 0.168}, {"member": "an A step (with a square microfacet) of fcc Co(111)", "RPBE": 0.26, "r²SCAN+rVV10": 0.231}], "agreement": {"margin": 0.02, "r²SCAN+rVV10 against RPBE": {"on_each_member's_sign": {"agree": 5, "disagree": 0}, "on_each_pair's_order": {"agree": 2, "disagree": 5, "too_close_to_tell": 3}, "mean_difference": -0.0104, "mean_absolute_difference_as_percent_of_the_mean_size": 24.1, "mean_absolute_difference_in_changes_between_members_as_percent_of_their_mean_size": 293.1}}}, {"quantity": "Ehrlich–Schwoebel barrier, by a hop, in eV", "methods_and_checks": ["Plane-wave PAW in the DFT code. Sites and paths were searched on a learned potential that was corrected to each member's first method, and were converged in every semilocal one, while any hybrid's values are single points. The steps lie only four to six rows apart, and wider terraces weren't tried. That, the slab's thinness and its k-mesh can each move a small value by a large part of itself. An Ehrlich–Schwoebel barrier is the descent's saddle less that of the terrace's hop. Against 5 measured barriers along steps, r²SCAN+rVV10's median error is 35% (0.27 eV), and against 10 measured Ehrlich–Schwoebel barriers it is 0.15 eV (120% of their mean size), with 0.68 eV the worst. PBEsol's are 39% and 136%, and RPBE's 30% and 98%. Always guessing the median measured value would err by 18% and 0.05 eV (44%), so both miss our marks. It was noticed afterwards that one measured descent probably counts from a trap at the step's brink. Counted so, r²SCAN+rVV10's median error falls to 0.10 eV (85%), which still misses. Real steps have kinks, at which descent can be easier."], "members": [{"member": "a B step (with a triangular microfacet) of Co(0001)", "RPBE": 0.836, "r²SCAN+rVV10": 1.109}, {"member": "a B step (with a triangular microfacet) of fcc Co(111)", "RPBE": 0.837, "r²SCAN+rVV10": 1.154}, {"member": "a close-packed step of fcc Co(100)", "note": "Its own record lists a doubt, and the adatom is only metastable on the surface.", "RPBE": 0.507, "r²SCAN+rVV10": 0.447}, {"member": "an A step (with a square microfacet) of Co(0001)", "RPBE": 0.795, "r²SCAN+rVV10": 1.173}, {"member": "an A step (with a square microfacet) of fcc Co(111)", "RPBE": 0.841, "r²SCAN+rVV10": 1.226}], "agreement": {"margin": 0.02, "r²SCAN+rVV10 against RPBE": {"on_each_member's_sign": {"agree": 5, "disagree": 0}, "on_each_pair's_order": {"agree": 5, "disagree": 1, "too_close_to_tell": 4}, "mean_difference": 0.259, "mean_absolute_difference_as_percent_of_the_mean_size": 37.0, "mean_absolute_difference_in_changes_between_members_as_percent_of_their_mean_size": 140.1}}}, {"quantity": "Ehrlich–Schwoebel barrier, by exchange, in eV", "methods_and_checks": ["Plane-wave PAW in the DFT code. Sites and paths were searched on a learned potential that was corrected to each member's first method, and were converged in every semilocal one, while any hybrid's values are single points. The steps lie only four to six rows apart, and wider terraces weren't tried. That, the slab's thinness and its k-mesh can each move a small value by a large part of itself. An Ehrlich–Schwoebel barrier is the descent's saddle less that of the terrace's hop. Against 5 measured barriers along steps, r²SCAN+rVV10's median error is 35% (0.27 eV), and against 10 measured Ehrlich–Schwoebel barriers it is 0.15 eV (120% of their mean size), with 0.68 eV the worst. PBEsol's are 39% and 136%, and RPBE's 30% and 98%. Always guessing the median measured value would err by 18% and 0.05 eV (44%), so both miss our marks. It was noticed afterwards that one measured descent probably counts from a trap at the step's brink. Counted so, r²SCAN+rVV10's median error falls to 0.10 eV (85%), which still misses. Real steps have kinks, at which descent can be easier."], "members": [{"member": "a B step (with a triangular microfacet) of Co(0001)", "RPBE": 0.013, "r²SCAN+rVV10": -0.198}, {"member": "a B step (with a triangular microfacet) of fcc Co(111)", "RPBE": 0.11, "r²SCAN+rVV10": 0.215}, {"member": "a close-packed step of fcc Co(100)", "note": "Its own record lists a doubt, and the adatom is only metastable on the surface.", "RPBE": -0.022, "r²SCAN+rVV10": -0.117}, {"member": "an A step (with a square microfacet) of Co(0001)", "RPBE": 0.204, "r²SCAN+rVV10": 0.261}, {"member": "an A step (with a square microfacet) of fcc Co(111)", "RPBE": 0.25, "r²SCAN+rVV10": 0.407}], "agreement": {"margin": 0.02, "r²SCAN+rVV10 against RPBE": {"on_each_member's_sign": {"agree": 4, "disagree": 0, "too_close_to_tell": 1}, "on_each_pair's_order": {"agree": 9, "disagree": 1}, "mean_difference": 0.0026, "mean_absolute_difference_as_percent_of_the_mean_size": 104.3, "mean_absolute_difference_in_changes_between_members_as_percent_of_their_mean_size": 127.3}}}, {"quantity": "energy at the step's foot, from the terrace, in eV", "methods_and_checks": ["Plane-wave PAW in the DFT code. Sites and paths were searched on a learned potential that was corrected to each member's first method, and were converged in every semilocal one, while any hybrid's values are single points. The steps lie only four to six rows apart, and wider terraces weren't tried. That, the slab's thinness and its k-mesh can each move a small value by a large part of itself. It is negative where the step's foot binds the adatom more strongly than the terrace does. It wasn't checked against measurements."], "members": [{"member": "a B step (with a triangular microfacet) of Co(0001)", "RPBE": -0.705, "r²SCAN+rVV10": -0.849}, {"member": "a B step (with a triangular microfacet) of fcc Co(111)", "RPBE": -0.617, "r²SCAN+rVV10": -0.765}, {"member": "a close-packed step of fcc Co(100)", "note": "Its own record lists a doubt, and the adatom is only metastable on the surface.", "RPBE": -0.317, "r²SCAN+rVV10": -0.653}, {"member": "an A step (with a square microfacet) of Co(0001)", "RPBE": -0.823, "r²SCAN+rVV10": -0.717}, {"member": "an A step (with a square microfacet) of fcc Co(111)", "RPBE": -0.747, "r²SCAN+rVV10": -0.657}], "agreement": {"margin": 0.02, "r²SCAN+rVV10 against RPBE": {"on_each_member's_sign": {"agree": 5, "disagree": 0}, "on_each_pair's_order": {"agree": 5, "disagree": 4, "too_close_to_tell": 1}, "mean_difference": -0.0864, "mean_absolute_difference_as_percent_of_the_mean_size": 25.7, "mean_absolute_difference_in_changes_between_members_as_percent_of_their_mean_size": 98.2}}}, {"quantity": "adsorption energy at the step's foot, in eV", "methods_and_checks": ["Plane-wave PAW in the DFT code. Sites and paths were searched on a learned potential that was corrected to each member's first method, and were converged in every semilocal one, while any hybrid's values are single points. The steps lie only four to six rows apart, and wider terraces weren't tried. That, the slab's thinness and its k-mesh can each move a small value by a large part of itself. An adsorption energy is from the clean slab and the free atom, and is negative where the atom binds. Against 26 measured adsorption energies of metal atoms, nearly all on metals, r²SCAN+rVV10's median error is 26% (0.53 eV; always guessing the measured median gives 15%), and it binds too strongly in 21. That misses our mark of 10%."], "members": [{"member": "a B step (with a triangular microfacet) of Co(0001)", "RPBE": -4.93, "r²SCAN+rVV10": -5.829}, {"member": "a B step (with a triangular microfacet) of fcc Co(111)", "RPBE": -4.898, "r²SCAN+rVV10": -5.946}, {"member": "a close-packed step of fcc Co(100)", "note": "Its own record lists a doubt, and the adatom is only metastable on the surface.", "RPBE": -4.998, "r²SCAN+rVV10": -5.739}, {"member": "an A step (with a square microfacet) of Co(0001)", "RPBE": -5.031, "r²SCAN+rVV10": -5.724}, {"member": "an A step (with a square microfacet) of fcc Co(111)", "RPBE": -5.032, "r²SCAN+rVV10": -5.78}], "agreement": {"margin": 0.02, "r²SCAN+rVV10 against RPBE": {"on_each_member's_sign": {"agree": 5, "disagree": 0}, "on_each_pair's_order": {"agree": 1, "disagree": 7, "too_close_to_tell": 2}, "mean_difference": -0.826, "mean_absolute_difference_as_percent_of_the_mean_size": 16.6, "mean_absolute_difference_in_changes_between_members_as_percent_of_their_mean_size": 235.2}}}]}